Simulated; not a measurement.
{"formula": "CuMnS2", "space_group": "Cm", "property": "band gap", "method": {"name": "HSE06, without phonons or spin–orbit coupling", "program": "dft", "known_error": "In our tests HSE06 left no gap in two magnets that are measured to have one of about 1 eV or more."}, "notes": ["The calculation keeps the crystal's symmetry, so it could miss a gap that needs orbitals or charges to order, or atoms to pair.", "The remaining notes are on the crystal's structure and ground state.", "Another structure of this formula, one from OQMD in space group I-42d, lies 78 meV per atom below the crystal.", "Without a U, r²SCAN can turn an insulating sulfide or selenide with moments into a metal, as r²SCAN did GaV₄S₈ in our tests, though most such metals had no gap in HSE06 either.", "r²SCAN can give a metal moments that are too large, or that the real one lacks, and can choose the wrong order."], "structure": {"cell": {"a": 14.789, "b": 3.549, "c": 5.836, "beta": 97.87}, "sites": [["Cu", "2a", 0, 0, 0], ["Cu", "2a", 0.0982, 0, 0.4067], ["Mn", "2a", 0.3647, 0, 0.0756], ["Mn", "2a", 0.7016, 0, 0.997], ["S", "2a", 0.1187, 0, 0.7919], ["S", "2a", 0.2389, 0, 0.2725], ["S", "2a", 0.5066, 0, 0.2791], ["S", "2a", 0.8491, 0, 0.8208]], "relaxed_in": "r²SCAN", "starting_structure": "a calculated one from the Alexandria database"}, "values": {"band_gap_eV": 0.0}, "ground_state": {"method": "r²SCAN", "program": "dft", "energy_above_hull_meV_per_atom": 92, "band_gap_eV": 0.0, "magnetic_order": "antiferromagnetic"}, "notes_on_the_results": {"notes": ["The remaining notes are on the crystal's structure and ground state.", "The crystal's relaxation began in space group P1 with 8 atoms in the primitive cell, and ended within 0.03 Å of the higher symmetry of space group Cm."]}, "run_times": {"this_property": ["HSE06 single point with band energies, 2 runs (16 atoms, 56 k-points, bands at 9 k-points, spin-polarised): 55 s to 2.3 min each on 32 vCPUs.", "PBEsol+U single point, 2 runs (16 atoms, 12 k-points, spin-polarised): 11 to 12 s each on 4 vCPUs (Intel Xeon).", "PBEsol+U search for the lowest filling of the orbitals (16 atoms, 12 k-points, spin-polarised, light settings): 18 s on 4 vCPUs (Intel Xeon).", "Together these used 1.8 vCPU-hours."]}}